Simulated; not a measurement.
{"material": "TaNi₂ on In₂AsP(110)", "family": "metallic compounds on III–V and II–VI semiconductors", "design": {"semiconductor": "In2AsP", "face": "(110)", "contact": "TaNi2"}, "name": "TaNi₂ on In₂AsP(110)", "semiconductor": "In2AsP", "semiconductor_face": "(110)", "contact": "TaNi2", "contact_structure": "relaxed from COD 1522278", "contact_space_group": "I4/mmm", "spin": "none, so any magnetic order is left out", "terminating_element": null, "segregated_element": null, "method": "Periodic cells of alternating semiconductor and contact, each with two interfaces and its own orientation of the contact, which takes the strain. The learned potential PET-MAD chose each cell's endings and arrangement. Our DFT code then relaxed all but the semiconductor's middle in r²SCAN (PAW, 480 eV). A barrier joins r²SCAN's Fermi level to the bulk's HSE06 band edges through the electrostatic potential in that middle, with spin–orbit coupling in the valence edge. It and the interface energy are means of the cell's two interfaces. The interface energy is against the bulk semiconductor and the strained contact, whose strain energy is the learned potential's, at the chemical potentials given, which are in the middle of any range that is left free, and against the pure element for any added atoms. That with no reservoir has each cell at the potentials that favour it least, of those that the two crystals allow with the difference between the two mixed elements held as given. A relaxation has settled once its forces are under 0.12 eV/Å and the next step promises under 0.03 eV, or once they are under 0.35 eV/Å and two steps have gained under 0.03 eV.", "check_against_measurements": {"summary": "This method failed its comparison with measurements on such contacts. Against 47 published barriers of cleanly laid contacts on III–V crystals, nearly all pure metals and two on an antimony-covered face, it was 0.30 eV off (root mean square), and 0.19 eV too low on average. The difference between two contacts on one crystal was 0.22 eV off, which is worse than the 0.17 eV of predicting none, though the difference between two semiconductors under one metal did beat that. These compounds, the ordered alloys and interface energies are unchecked. So these values are this method's, and aren't known to be a real contact's.", "properties": {}}, "notes": ["arsenic's chemical potential is against its layers as r²SCAN relaxed them, which lie much further apart than in grey arsenic", "every interface is clean and at 0 K; the search lets the outer 3 to 4 Å of each crystal mix, which for a reactive metal can take up most or all of the contact, as that may be only 11 Å thick", "the search is short and can miss the lowest arrangement, and the barriers have no image lowering or band bending", "the k-mesh is shifted to leave out the zone's centre, so states at a band's very edge aren't sampled; a negative barrier means that the Fermi level lies in the band, and its size is rough", "VASP supplied the band edges' small steps from the k-mesh to the true extrema, and the spin–orbit shift", "the two mixed elements' chemical potentials differ as the energies of formation of InAs and InP do, or as nearly as the contact allows", "In₂AsP is an ordered crystal, which stands for the alloy with equal parts"], "caution": "Some of these results are doubtful; see the notes after them.", "electron_barrier_eV": -0.13, "hole_barrier_eV": 0.88, "hse06_band_gap_eV": 0.75, "interface_energy_J_per_m2": 0.76, "interface_energy_with_no_reservoir_J_per_m2": 1.2, "values_are": "means over the cells", "cells_without_a_result": 0, "barrier_standard_error_eV": 0.08, "barrier_standard_error_is": "from the 0.14 eV by which such a contact's cells usually scatter", "chemical_potentials_against_the_elements_eV": {"In": -0.37, "As": -0.39, "P": -0.37, "Ta": -0.48, "Ni": -0.24}, "cells": [{"contact_face": "(101)", "contact_strains_percent": [0.7, -4.6], "area_angstrom2": 51.0, "formula": "As12In24Ni39P16Ta16", "electron_barrier_eV": -0.13, "hole_barrier_eV": 0.88, "interface_energy_J_per_m2": 0.62, "rough_electron_barriers_at_the_semiconductors_upper_and_lower_faces_from_the_field_in_its_middle_eV": [-0.22, -0.04], "k_mesh": [4, 4, 1], "largest_force_eV_per_angstrom": 0.074, "relaxation_settled": true, "thickest_mixed_layer_angstrom": 0.0, "contact_atoms": 55, "contact_atoms_over_3.6_angstrom_from_the_semiconductors": 31, "structure_from_the_learned_potential": {"lattice_angstrom": [[0.0, 6.001, 0.0], [-8.496, 0.0, 0.0], [-2.698, -1.039, 40.002]], "species": ["Ni", "Ni", "Ni", "Ni", "Ta", "Ta", "Ta", "Ta", "Ni", "Ni", "Ni", "Ni", "Ni", "Ni", "Ni", "P", "P", "In", "P", "As", "In", "In", "As", "In", "P", "In", "P", "As", "As", "In", "In", "In", "P", "In", "P", "As", "As", "In", "In", "In", "P", "In", "P", "As", "As", "In", "In", "In", "P", "In", "P", "In", "In", "As", "As", "P", "In", "In", "P", "In", "In", "As", "As", "In", "P", "P", "P", "Ni", "Ni", "Ni", "Ni", "Ni", "Ni", "Ni", "Ni", "Ta", "Ta", "Ta", "Ta", "Ni", "Ni", "Ni", "Ni", "Ni", "Ni", "Ni", "Ni", "Ta", "Ta", "Ta", "Ta", "Ni", "Ni", "Ni", "Ni", "Ni", "Ni", "Ni", "Ni", "Ta", "Ta", "Ta", "Ta", "Ni", "Ni", "Ni", "Ni"], "cartesian_positions_angstrom": [[-2.982, 0.006, -15.376], [-7.218, 1.607, -15.361], [-7.225, 4.626, -15.279], [-2.98, 3.198, -15.277], [-0.555, 0.093, -14.381], [-4.831, 1.598, -14.351], [-0.566, 3.13, -14.317], [-4.831, 4.631, -14.267], [-2.49, 1.465, -13.437], [-6.66, 0.165, -13.308], [-6.68, 3.106, -13.304], [-2.431, 4.711, -13.215], [-0.132, 1.578, -12.333], [-4.223, 3.014, -12.347], [-4.298, 0.146, -12.118], [-1.958, 2.968, -11.978], [-6.021, 1.635, -11.795], [-8.135, 4.761, -11.8], [-2.044, 0.251, -11.69], [-4.351, 4.723, -9.894], [-6.186, 2.866, -9.413], [-2.24, 3.201, -9.342], [-8.369, 4.343, -9.289], [-4.246, 5.932, -7.511], [-2.176, 1.481, -7.459], [0.01, 0.132, -7.389], [-6.302, 1.43, -7.35], [-4.248, 4.501, -5.309], [-8.496, 4.501, -5.309], [-6.372, 2.953, -5.309], [-2.124, 2.953, -5.309], [-4.248, 0.047, -3.186], [-6.372, 1.5, -3.186], [-8.496, 0.047, -3.186], [-2.124, 1.5, -3.186], [-4.248, 4.501, -1.062], [-8.496, 4.501, -1.062], [-6.372, 2.953, -1.062], [-2.124, 2.953, -1.062], [-4.248, 0.047, 1.062], [-6.372, 1.5, 1.062], [-8.496, 0.047, 1.062], [-2.124, 1.5, 1.062], [-4.248, 4.501, 3.186], [-8.496, 4.501, 3.186], [-6.372, 2.953, 3.186], [-2.124, 2.953, 3.186], [-4.248, 0.047, 5.309], [-6.372, 1.5, 5.309], [-8.496, 0.047, 5.309], [-2.124, 1.5, 5.309], [-6.363, 3.012, 7.366], [-2.146, 2.918, 7.438], [-0.037, 4.488, 7.434], [-4.221, 4.518, 7.478], [-6.359, 1.43, 9.392], [-0.007, 0.071, 9.519], [-4.251, 0.018, 9.64], [-2.137, 1.513, 9.634], [-6.366, 2.827, 11.448], [-2.184, 3.134, 11.636], [-8.398, 4.546, 11.641], [-4.411, 4.607, 11.881], [-6.736, 5.185, 13.611], [-2.483, 0.647, 14.058], [-6.866, 2.097, 14.043], [-2.47, 3.494, 14.256], [-4.106, 5.081, 14.339], [-0.15, 0.766, 14.601], [-0.162, 3.442, 14.667], [-4.23, 2.052, 14.594], [-6.138, 3.544, 15.548], [-1.856, 5.152, 15.564], [-6.13, 0.651, 15.577], [-1.936, 2.001, 15.782], [-7.997, 5.091, 16.588], [-3.806, 0.545, 16.642], [-3.802, 3.6, 16.621], [-8.014, 2.083, 16.693], [-5.618, 5.064, 17.565], [-1.354, 3.674, 17.607], [-5.625, 2.1, 17.65], [-1.37, 0.481, 17.679], [-7.442, 0.521, 18.636], [-3.168, 2.114, 18.582], [-7.449, 3.63, 18.658], [-3.227, 5.032, 18.669], [-5.021, 0.57, 19.627], [-0.775, 2.076, 19.621], [-5.034, 3.574, 19.658], [-0.78, 5.069, 19.679], [-2.592, 0.606, 20.616], [-6.849, 2.044, 20.62], [-2.627, 3.54, 20.677], [-6.852, 5.104, 20.685], [-0.191, 0.609, 21.678], [-4.447, 2.012, 21.652], [-0.192, 3.535, 21.638], [-4.427, 5.128, 21.662], [-6.274, 0.576, 22.692], [-2.016, 2.066, 22.664], [-6.262, 3.557, 22.636], [-2.017, 5.076, 22.644], [-3.876, 0.597, 23.725], [-8.09, 2.125, 23.696], [-3.818, 3.548, 23.614], [-8.096, 5.026, 23.646]]}, "structure_relaxed_in_r2scan": {"lattice_angstrom": [[0.0, 6.001, 0.0], [-8.496, 0.0, 0.0], [-2.656, -1.036, 39.997]], "species": ["Ni", "Ni", "Ni", "Ni", "Ta", "Ta", "Ta", "Ta", "Ni", "Ni", "Ni", "Ni", "Ni", "Ni", "Ni", "P", "P", "In", "P", "As", "In", "In", "As", "In", "P", "In", "P", "As", "As", "In", "In", "In", "P", "In", "P", "As", "As", "In", "In", "In", "P", "In", "P", "As", "As", "In", "In", "In", "P", "In", "P", "In", "In", "As", "As", "P", "In", "In", "P", "In", "In", "As", "As", "In", "P", "P", "P", "Ni", "Ni", "Ni", "Ni", "Ni", "Ni", "Ni", "Ni", "Ta", "Ta", "Ta", "Ta", "Ni", "Ni", "Ni", "Ni", "Ni", "Ni", "Ni", "Ni", "Ta", "Ta", "Ta", "Ta", "Ni", "Ni", "Ni", "Ni", "Ni", "Ni", "Ni", "Ni", "Ta", "Ta", "Ta", "Ta", "Ni", "Ni", "Ni", "Ni"], "cartesian_positions_angstrom": [[-3.01, 0.038, -15.389], [-7.254, 1.633, -15.36], [-7.248, 4.619, -15.275], [-3.017, 3.179, -15.29], [-0.565, 0.097, -14.362], [-4.844, 1.614, -14.344], [-0.591, 3.14, -14.309], [-4.867, 4.639, -14.267], [-2.491, 1.467, -13.457], [-6.671, 0.182, -13.342], [-6.698, 3.125, -13.328], [-2.477, 4.696, -13.251], [-0.134, 1.59, -12.337], [-4.235, 3.017, -12.375], [-4.302, 0.178, -12.154], [-1.954, 2.974, -11.997], [-6.038, 1.667, -11.804], [-8.053, 4.798, -11.771], [-2.021, 0.238, -11.73], [-4.35, 4.726, -9.884], [-6.149, 2.842, -9.403], [-2.231, 3.207, -9.375], [-8.344, 4.303, -9.263], [-4.231, 5.925, -7.519], [-2.172, 1.49, -7.459], [0.017, 0.135, -7.413], [-6.286, 1.42, -7.328], [-4.248, 4.501, -5.309], [-8.496, 4.501, -5.309], [-6.372, 2.953, -5.309], [-2.124, 2.953, -5.309], [-4.248, 0.047, -3.186], [-6.372, 1.5, -3.186], [-8.496, 0.047, -3.186], [-2.124, 1.5, -3.186], [-4.248, 4.501, -1.062], [-8.496, 4.501, -1.062], [-6.372, 2.953, -1.062], [-2.124, 2.953, -1.062], [-4.248, 0.047, 1.062], [-6.372, 1.5, 1.062], [-8.496, 0.047, 1.062], [-2.124, 1.5, 1.062], [-4.248, 4.501, 3.186], [-8.496, 4.501, 3.186], [-6.372, 2.953, 3.186], [-2.124, 2.953, 3.186], [-4.248, 0.047, 5.309], [-6.372, 1.5, 5.309], [-8.496, 0.047, 5.309], [-2.124, 1.5, 5.309], [-6.361, 3.018, 7.379], [-2.137, 2.918, 7.453], [-0.034, 4.494, 7.425], [-4.215, 4.518, 7.461], [-6.348, 1.427, 9.386], [0.004, 0.065, 9.531], [-4.244, 0.006, 9.644], [-2.131, 1.509, 9.626], [-6.371, 2.826, 11.453], [-2.188, 3.1, 11.674], [-8.4, 4.511, 11.628], [-4.406, 4.593, 11.857], [-6.771, 5.184, 13.653], [-2.475, 0.663, 14.076], [-6.867, 2.1, 14.046], [-2.48, 3.492, 14.269], [-4.12, 5.098, 14.35], [-0.17, 0.773, 14.621], [-0.166, 3.44, 14.669], [-4.234, 2.045, 14.62], [-6.143, 3.55, 15.574], [-1.855, 5.141, 15.572], [-6.138, 0.653, 15.598], [-1.954, 2.023, 15.809], [-7.99, 5.093, 16.598], [-3.811, 0.546, 16.643], [-3.81, 3.604, 16.637], [-8.024, 2.089, 16.676], [-5.63, 5.068, 17.579], [-1.352, 3.673, 17.613], [-5.618, 2.095, 17.646], [-1.363, 0.491, 17.668], [-7.423, 0.547, 18.629], [-3.152, 2.09, 18.555], [-7.428, 3.613, 18.642], [-3.204, 5.067, 18.655], [-5.009, 0.579, 19.642], [-0.761, 2.079, 19.624], [-5.014, 3.575, 19.658], [-0.766, 5.076, 19.672], [-2.6, 0.602, 20.621], [-6.855, 2.061, 20.618], [-2.615, 3.548, 20.637], [-6.845, 5.092, 20.65], [-0.189, 0.593, 21.686], [-4.444, 2.048, 21.674], [-0.194, 3.562, 21.666], [-4.435, 5.104, 21.682], [-6.291, 0.578, 22.679], [-2.028, 2.078, 22.667], [-6.28, 3.565, 22.644], [-2.031, 5.082, 22.65], [-3.89, 0.599, 23.739], [-8.104, 2.113, 23.708], [-3.837, 3.559, 23.642], [-8.114, 5.049, 23.671]]}}, {"contact_face": "(001)", "contact_strains_percent": [1.3, -4.6], "area_angstrom2": 76.5, "formula": "As18In40Ni64P24Ta24", "electron_barrier_eV": -0.22, "hole_barrier_eV": 0.97, "interface_energy_J_per_m2": 0.97, "rough_electron_barriers_at_the_semiconductors_upper_and_lower_faces_from_the_field_in_its_middle_eV": [-0.29, -0.15], "k_mesh": [4, 2, 1], "largest_force_eV_per_angstrom": 0.076, "relaxation_settled": true, "thickest_mixed_layer_angstrom": 0.0, "contact_atoms": 88, "contact_atoms_over_3.6_angstrom_from_the_semiconductors": 56, "structure_from_the_learned_potential": {"lattice_angstrom": [[0.0, 6.001, 0.0], [-12.744, 0.0, 0.0], [0.284, -2.909, 41.923]], "species": ["Ta", "Ta", "Ta", "Ta", "Ta", "Ta", "Ta", "Ta", "Ni", "Ni", "Ni", "Ni", "Ni", "Ni", "Ni", "Ni", "Ni", "Ni", "Ni", "Ni", "Ni", "Ni", "Ni", "Ni", "P", "P", "P", "P", "In", "In", "In", "In", "In", "As", "In", "As", "As", "In", "P", "In", "P", "In", "In", "P", "As", "As", "As", "In", "In", "In", "In", "P", "In", "P", "In", "P", "As", "As", "As", "In", "In", "In", "In", "P", "In", "P", "In", "P", "As", "As", "As", "In", "In", "In", "In", "P", "In", "P", "In", "P", "As", "As", "As", "In", "In", "In", "In", "In", "P", "P", "In", "P", "As", "As", "As", "In", "In", "In", "In", "In", "In", "P", "P", "P", "P", "P", "Ni", "Ni", "Ni", "Ni", "Ni", "Ni", "Ni", "Ni", "Ni", "Ni", "Ni", "Ni", "Ni", "Ni", "Ni", "Ni", "Ta", "Ta", "Ta", "Ta", "Ta", "Ta", "Ta", "Ta", "Ni", "Ni", "Ni", "Ni", "Ni", "Ni", "Ni", "Ni", "Ni", "Ni", "Ni", "Ni", "Ni", "Ni", "Ni", "Ni", "Ta", "Ta", "Ta", "Ta", "Ta", "Ta", "Ta", "Ta", "Ni", "Ni", "Ni", "Ni", "Ni", "Ni", "Ni", "Ni", "Ni", "Ni", "Ni", "Ni", "Ni", "Ni", "Ni", "Ni"], "cartesian_positions_angstrom": [[-9.36, 0.702, -16.086], [-9.28, 3.693, -16.08], [-12.544, 3.704, -16.045], [-12.467, 0.69, -16.045], [-6.089, 0.674, -15.989], [-6.155, 3.703, -15.962], [-2.969, 0.691, -15.939], [-2.906, 3.683, -15.925], [-10.912, 2.296, -14.802], [-7.752, 2.091, -14.765], [-10.896, 5.127, -14.733], [-1.275, 2.097, -14.69], [-7.879, 5.277, -14.704], [-4.57, 2.246, -14.626], [-4.498, 5.126, -14.62], [-1.254, 5.276, -14.636], [-6.219, 0.645, -13.4], [-6.367, 3.694, -13.385], [-9.289, 3.572, -13.366], [-2.748, 3.594, -13.314], [-2.888, 0.802, -13.291], [-9.52, 0.836, -13.322], [-12.487, 3.573, -13.307], [-12.266, 0.845, -13.276], [-7.725, 2.1, -12.562], [-10.866, 5.135, -12.568], [-1.327, 2.143, -12.393], [-10.873, 2.34, -12.351], [-4.514, 5.178, -11.979], [-1.216, 5.315, -11.896], [-4.682, 2.151, -11.874], [-7.836, 5.29, -11.87], [-10.663, 3.011, -9.756], [-0.058, 4.606, -9.59], [-2.044, 2.904, -9.536], [-8.39, 4.383, -9.494], [-4.172, 4.509, -9.436], [-6.226, 2.85, -9.444], [-10.633, 1.558, -7.547], [-8.548, 0.043, -7.443], [-2.104, 1.482, -7.42], [-12.724, 0.07, -7.409], [-4.229, 0.084, -7.37], [-6.388, 1.423, -7.367], [-8.496, 4.501, -5.309], [-4.248, 4.501, -5.309], [-12.744, 4.501, -5.309], [-10.62, 2.953, -5.309], [-6.372, 2.953, -5.309], [-2.124, 2.953, -5.309], [-8.496, 0.047, -3.186], [-10.62, 1.5, -3.186], [-4.248, 0.047, -3.186], [-6.372, 1.5, -3.186], [-12.744, 0.047, -3.186], [-2.124, 1.5, -3.186], [-8.496, 4.501, -1.062], [-4.248, 4.501, -1.062], [-12.744, 4.501, -1.062], [-10.62, 2.953, -1.062], [-6.372, 2.953, -1.062], [-2.124, 2.953, -1.062], [-8.496, 0.047, 1.062], [-10.62, 1.5, 1.062], [-4.248, 0.047, 1.062], [-6.372, 1.5, 1.062], [-12.744, 0.047, 1.062], [-2.124, 1.5, 1.062], [-8.496, 4.501, 3.186], [-4.248, 4.501, 3.186], [-12.744, 4.501, 3.186], [-10.62, 2.953, 3.186], [-6.372, 2.953, 3.186], [-2.124, 2.953, 3.186], [-8.496, 0.047, 5.309], [-10.62, 1.5, 5.309], [-4.248, 0.047, 5.309], [-6.372, 1.5, 5.309], [-12.744, 0.047, 5.309], [-2.124, 1.5, 5.309], [-4.25, 4.477, 7.414], [-8.508, 4.49, 7.431], [-12.736, 4.49, 7.432], [-2.129, 2.945, 7.432], [-6.373, 2.944, 7.433], [-10.623, 2.945, 7.438], [-8.541, 0.1, 9.486], [-12.717, 0.102, 9.486], [-2.146, 1.42, 9.537], [-6.368, 1.421, 9.54], [-4.259, 5.957, 9.561], [-10.627, 1.591, 9.656], [-4.253, 4.227, 11.55], [-8.44, 4.603, 11.625], [-0.062, 4.607, 11.627], [-1.979, 2.839, 11.648], [-6.527, 2.83, 11.66], [-10.624, 3.104, 11.817], [-1.053, 5.419, 13.937], [-7.463, 5.416, 13.94], [-4.256, 5.267, 13.936], [-10.627, 2.473, 14.395], [-1.037, 2.168, 14.396], [-7.471, 2.166, 14.397], [-10.626, 5.213, 14.538], [-4.257, 2.478, 14.548], [-11.996, 0.912, 15.278], [-9.259, 0.916, 15.278], [-2.781, 0.948, 15.294], [-5.731, 0.946, 15.295], [-12.294, 3.683, 15.319], [-8.959, 3.679, 15.322], [-2.483, 3.645, 15.342], [-6.028, 3.648, 15.344], [-4.257, 5.186, 16.624], [-1.038, 5.405, 16.636], [-7.475, 5.404, 16.637], [-1.031, 2.135, 16.687], [-7.479, 2.134, 16.689], [-10.627, 5.192, 16.697], [-10.629, 2.426, 16.748], [-4.256, 2.414, 16.737], [-2.6, 3.796, 17.977], [-5.906, 3.795, 17.979], [-2.712, 0.781, 17.972], [-5.793, 0.781, 17.973], [-8.967, 3.792, 18.014], [-12.286, 3.791, 18.013], [-12.166, 0.785, 18.017], [-9.086, 0.784, 18.017], [-10.626, 2.385, 19.333], [-7.425, 2.193, 19.309], [-4.247, 2.378, 19.309], [-1.088, 2.194, 19.309], [-10.632, 5.191, 19.311], [-7.415, 5.382, 19.306], [-4.253, 5.197, 19.29], [-1.087, 5.382, 19.307], [-12.174, 0.787, 20.621], [-9.087, 0.778, 20.618], [-5.761, 0.787, 20.616], [-2.741, 0.777, 20.619], [-12.309, 3.788, 20.621], [-8.95, 3.798, 20.618], [-5.898, 3.789, 20.619], [-2.604, 3.798, 20.62], [-1.078, 5.294, 21.959], [-10.635, 5.277, 21.94], [-7.418, 5.295, 21.95], [-4.253, 5.28, 21.96], [-1.091, 2.28, 21.953], [-10.626, 2.293, 21.941], [-7.424, 2.279, 21.946], [-4.243, 2.291, 21.959], [-12.283, 0.809, 23.271], [-8.991, 0.78, 23.256], [-5.844, 0.801, 23.293], [-2.637, 0.77, 23.304], [-12.219, 3.764, 23.273], [-9.047, 3.793, 23.258], [-5.775, 3.769, 23.294], [-2.715, 3.8, 23.305], [-1.082, 5.231, 24.612], [-10.654, 5.348, 24.538], [-7.399, 5.236, 24.579], [-4.251, 5.346, 24.642], [-1.121, 2.34, 24.616], [-10.628, 2.231, 24.57], [-7.42, 2.337, 24.58], [-4.218, 2.22, 24.646]]}, "structure_relaxed_in_r2scan": {"lattice_angstrom": [[0.0, 6.001, 0.0], [-12.744, 0.0, 0.0], [0.32, -2.904, 41.942]], "species": ["Ta", "Ta", "Ta", "Ta", "Ta", "Ta", "Ta", "Ta", "Ni", "Ni", "Ni", "Ni", "Ni", "Ni", "Ni", "Ni", "Ni", "Ni", "Ni", "Ni", "Ni", "Ni", "Ni", "Ni", "P", "P", "P", "P", "In", "In", "In", "In", "In", "As", "In", "As", "As", "In", "P", "In", "P", "In", "In", "P", "As", "As", "As", "In", "In", "In", "In", "P", "In", "P", "In", "P", "As", "As", "As", "In", "In", "In", "In", "P", "In", "P", "In", "P", "As", "As", "As", "In", "In", "In", "In", "P", "In", "P", "In", "P", "As", "As", "As", "In", "In", "In", "In", "In", "P", "P", "In", "P", "As", "As", "As", "In", "In", "In", "In", "In", "In", "P", "P", "P", "P", "P", "Ni", "Ni", "Ni", "Ni", "Ni", "Ni", "Ni", "Ni", "Ni", "Ni", "Ni", "Ni", "Ni", "Ni", "Ni", "Ni", "Ta", "Ta", "Ta", "Ta", "Ta", "Ta", "Ta", "Ta", "Ni", "Ni", "Ni", "Ni", "Ni", "Ni", "Ni", "Ni", "Ni", "Ni", "Ni", "Ni", "Ni", "Ni", "Ni", "Ni", "Ta", "Ta", "Ta", "Ta", "Ta", "Ta", "Ta", "Ta", "Ni", "Ni", "Ni", "Ni", "Ni", "Ni", "Ni", "Ni", "Ni", "Ni", "Ni", "Ni", "Ni", "Ni", "Ni", "Ni"], "cartesian_positions_angstrom": [[-9.396, 0.718, -16.095], [-9.304, 3.71, -16.087], [-12.588, 3.714, -16.052], [-12.512, 0.703, -16.046], [-6.114, 0.674, -16.026], [-6.192, 3.713, -15.984], [-3.01, 0.694, -15.967], [-2.942, 3.679, -15.946], [-10.937, 2.324, -14.769], [-7.76, 2.08, -14.768], [-10.938, 5.137, -14.745], [-1.322, 2.094, -14.662], [-7.933, 5.307, -14.711], [-4.629, 2.25, -14.631], [-4.5, 5.12, -14.647], [-1.298, 5.286, -14.645], [-6.199, 0.563, -13.451], [-6.452, 3.747, -13.401], [-9.271, 3.612, -13.355], [-2.761, 3.61, -13.305], [-2.99, 0.818, -13.31], [-9.576, 0.83, -13.299], [-12.559, 3.605, -13.29], [-12.277, 0.86, -13.245], [-7.711, 2.048, -12.604], [-10.914, 5.108, -12.594], [-1.411, 2.112, -12.34], [-10.901, 2.414, -12.392], [-4.531, 5.161, -11.99], [-1.314, 5.347, -11.923], [-4.789, 2.151, -11.937], [-7.817, 5.336, -11.866], [-10.637, 3.029, -9.748], [-0.02, 4.652, -9.643], [-1.973, 2.924, -9.515], [-8.332, 4.352, -9.507], [-4.119, 4.506, -9.43], [-6.129, 2.809, -9.456], [-10.606, 1.549, -7.541], [-8.512, 0.027, -7.468], [-2.066, 1.494, -7.405], [-12.704, 0.056, -7.426], [-4.186, 0.083, -7.384], [-6.356, 1.417, -7.351], [-8.496, 4.501, -5.309], [-4.248, 4.501, -5.309], [-12.744, 4.501, -5.309], [-10.62, 2.953, -5.309], [-6.372, 2.953, -5.309], [-2.124, 2.953, -5.309], [-8.496, 0.047, -3.186], [-10.62, 1.5, -3.186], [-4.248, 0.047, -3.186], [-6.372, 1.5, -3.186], [-12.744, 0.047, -3.186], [-2.124, 1.5, -3.186], [-8.496, 4.501, -1.062], [-4.248, 4.501, -1.062], [-12.744, 4.501, -1.062], [-10.62, 2.953, -1.062], [-6.372, 2.953, -1.062], [-2.124, 2.953, -1.062], [-8.496, 0.047, 1.062], [-10.62, 1.5, 1.062], [-4.248, 0.047, 1.062], [-6.372, 1.5, 1.062], [-12.744, 0.047, 1.062], [-2.124, 1.5, 1.062], [-8.496, 4.501, 3.186], [-4.248, 4.501, 3.186], [-12.744, 4.501, 3.186], [-10.62, 2.953, 3.186], [-6.372, 2.953, 3.186], [-2.124, 2.953, 3.186], [-8.496, 0.047, 5.309], [-10.62, 1.5, 5.309], [-4.248, 0.047, 5.309], [-6.372, 1.5, 5.309], [-12.744, 0.047, 5.309], [-2.124, 1.5, 5.309], [-4.25, 4.472, 7.405], [-8.507, 4.481, 7.42], [-12.736, 4.481, 7.42], [-2.129, 2.938, 7.447], [-6.37, 2.938, 7.447], [-10.622, 2.933, 7.454], [-8.527, 0.073, 9.497], [-12.719, 0.073, 9.498], [-2.142, 1.406, 9.536], [-6.361, 1.406, 9.536], [-4.252, 5.931, 9.572], [-10.623, 1.57, 9.654], [-4.252, 4.186, 11.554], [-8.436, 4.6, 11.644], [-0.068, 4.6, 11.644], [-1.97, 2.816, 11.665], [-6.534, 2.815, 11.666], [-10.624, 3.105, 11.821], [-1.083, 5.456, 13.948], [-7.422, 5.456, 13.948], [-4.253, 5.269, 13.93], [-10.625, 2.537, 14.424], [-1.058, 2.136, 14.38], [-7.448, 2.137, 14.38], [-10.626, 5.162, 14.563], [-4.252, 2.572, 14.585], [-11.967, 0.903, 15.242], [-9.285, 0.901, 15.24], [-2.83, 0.962, 15.285], [-5.676, 0.963, 15.285], [-12.312, 3.722, 15.309], [-8.939, 3.724, 15.308], [-2.45, 3.69, 15.332], [-6.055, 3.689, 15.331], [-4.253, 5.194, 16.625], [-1.039, 5.405, 16.649], [-7.464, 5.404, 16.648], [-1.036, 2.156, 16.666], [-7.472, 2.156, 16.664], [-10.627, 5.221, 16.711], [-10.625, 2.429, 16.729], [-4.251, 2.441, 16.746], [-2.607, 3.818, 18.0], [-5.897, 3.817, 17.999], [-2.705, 0.796, 17.98], [-5.8, 0.796, 17.98], [-8.972, 3.809, 18.022], [-12.279, 3.808, 18.024], [-12.182, 0.805, 18.021], [-9.069, 0.805, 18.018], [-10.626, 2.377, 19.329], [-7.428, 2.226, 19.315], [-4.25, 2.372, 19.319], [-1.08, 2.226, 19.32], [-10.628, 5.235, 19.326], [-7.43, 5.379, 19.328], [-4.251, 5.225, 19.312], [-1.075, 5.378, 19.33], [-12.182, 0.812, 20.615], [-9.076, 0.808, 20.61], [-5.784, 0.795, 20.607], [-2.717, 0.788, 20.612], [-12.278, 3.791, 20.614], [-8.978, 3.797, 20.61], [-5.884, 3.804, 20.613], [-2.616, 3.81, 20.619], [-1.071, 5.301, 21.964], [-10.633, 5.298, 21.946], [-7.425, 5.303, 21.954], [-4.255, 5.297, 21.966], [-1.086, 2.296, 21.964], [-10.627, 2.304, 21.952], [-7.43, 2.297, 21.946], [-4.242, 2.297, 21.965], [-12.272, 0.811, 23.295], [-8.993, 0.786, 23.281], [-5.87, 0.818, 23.303], [-2.62, 0.778, 23.315], [-12.199, 3.788, 23.299], [-9.061, 3.816, 23.281], [-5.785, 3.777, 23.298], [-2.713, 3.813, 23.319], [-1.065, 5.236, 24.614], [-10.65, 5.37, 24.558], [-7.405, 5.246, 24.581], [-4.261, 5.368, 24.626], [-1.107, 2.355, 24.608], [-10.627, 2.243, 24.573], [-7.438, 2.357, 24.57], [-4.218, 2.21, 24.626]]}}, {"contact_face": "(101)", "contact_strains_percent": [1.0, -4.8], "area_angstrom2": 102.0, "formula": "As24In51Ni79P30Ta32", "electron_barrier_eV": -0.04, "hole_barrier_eV": 0.79, "interface_energy_J_per_m2": 0.68, "k_mesh": [4, 2, 1], "largest_force_eV_per_angstrom": 0.061, "relaxation_settled": true, "thickest_mixed_layer_angstrom": 1.4, "contact_atoms": 111, "contact_atoms_over_3.6_angstrom_from_the_semiconductors": 61, "structure_from_the_learned_potential": {"lattice_angstrom": [[-8.496, 0.0, 0.0], [-4.248, -12.002, 0.0], [4.443, 2.3, 40.522]], "species": ["Ni", "Ni", "Ni", "Ni", "Ni", "Ni", "Ni", "Ni", "Ta", "Ta", "Ta", "Ta", "Ta", "Ta", "Ta", "Ta", "Ni", "Ni", "Ni", "Ni", "Ni", "P", "Ni", "Ni", "Ni", "Ni", "Ni", "Ni", "Ni", "Ni", "Ni", "P", "P", "P", "In", "P", "Ni", "In", "In", "In", "In", "As", "In", "In", "As", "As", "In", "As", "P", "P", "P", "In", "In", "In", "In", "P", "As", "As", "As", "As", "In", "In", "In", "In", "In", "P", "In", "P", "In", "P", "In", "P", "As", "As", "As", "As", "In", "In", "In", "In", "In", "P", "In", "P", "In", "P", "In", "P", "As", "As", "As", "As", "In", "In", "In", "In", "In", "P", "In", "P", "In", "P", "In", "P", "In", "In", "As", "In", "As", "As", "As", "In", "P", "In", "In", "P", "In", "In", "P", "P", "As", "In", "In", "In", "As", "As", "As", "In", "P", "In", "In", "Ni", "In", "P", "P", "P", "P", "Ni", "Ni", "Ni", "Ni", "Ni", "Ni", "Ni", "Ni", "Ni", "Ni", "Ni", "Ni", "Ni", "Ni", "Ni", "Ta", "Ta", "Ta", "Ta", "Ta", "Ta", "Ta", "Ta", "Ni", "Ni", "Ni", "Ni", "Ni", "Ni", "Ni", "Ni", "Ni", "Ni", "Ni", "Ni", "Ni", "Ni", "Ni", "Ni", "Ta", "Ta", "Ta", "Ta", "Ta", "Ta", "Ta", "Ta", "Ni", "Ni", "Ni", "Ni", "Ni", "Ni", "Ni", "Ni", "Ni", "Ni", "Ni", "Ni", "Ni", "Ni", "Ni", "Ni", "Ta", "Ta", "Ta", "Ta", "Ta", "Ta", "Ta", "Ta", "Ni", "Ni", "Ni", "Ni", "Ni", "Ni", "Ni", "Ni"], "cartesian_positions_angstrom": [[-8.06, -7.291, -15.811], [-8.554, -2.757, -15.793], [-5.937, -1.286, -15.754], [-7.563, -11.785, -15.759], [-10.724, -8.769, -15.679], [-2.776, -4.337, -15.59], [-5.471, -5.829, -15.634], [-4.864, -10.296, -15.606], [-11.182, -11.11, -14.766], [-3.83, -2.155, -14.754], [-3.308, -6.637, -14.711], [-6.472, -3.64, -14.727], [-1.147, -0.666, -14.752], [-9.042, -5.219, -14.699], [-8.592, -9.629, -14.623], [-5.9, -8.205, -14.541], [-7.47, -1.545, -13.78], [-9.012, -11.996, -13.773], [-1.55, -2.963, -13.841], [-3.658, -8.963, -13.582], [-4.438, -4.495, -13.498], [-8.011, -7.33, -13.557], [-6.633, -10.835, -13.604], [-6.519, -5.834, -13.278], [-10.068, -7.697, -13.259], [-4.234, -11.28, -12.847], [-2.188, -5.145, -12.851], [-8.136, -3.869, -12.763], [-5.228, -2.199, -12.598], [-10.166, -10.091, -12.464], [-2.829, -1.095, -12.761], [-6.45, -0.21, -12.347], [-3.09, -3.222, -12.215], [-5.432, -9.535, -12.306], [-4.158, -6.74, -11.98], [-6.156, -4.114, -11.965], [-7.612, -8.964, -12.178], [-0.538, -1.508, -11.752], [-8.169, -11.289, -11.258], [-8.847, -5.862, -11.322], [-10.55, -9.267, -9.98], [-4.241, -1.299, -9.499], [-2.334, -3.12, -9.474], [-6.268, -3.019, -9.54], [-8.502, -7.556, -9.434], [-4.112, -7.582, -9.538], [-6.302, -9.003, -9.615], [-8.556, -1.76, -9.274], [-10.637, -10.406, -7.539], [-6.299, -4.511, -7.446], [-6.384, -10.474, -7.48], [-8.553, -11.852, -7.326], [-8.446, -5.916, -7.386], [-4.233, -11.869, -7.387], [-4.239, -6.02, -7.432], [-2.15, -4.578, -7.406], [-8.496, -7.501, -5.309], [-4.248, -7.501, -5.309], [-4.248, -1.5, -5.309], [-8.496, -1.5, -5.309], [-10.62, -9.049, -5.309], [-6.372, -9.049, -5.309], [-6.372, -3.048, -5.309], [-2.124, -3.048, -5.309], [-8.496, -5.954, -3.186], [-10.62, -10.502, -3.186], [-4.248, -5.954, -3.186], [-6.372, -10.502, -3.186], [-8.496, -11.955, -3.186], [-6.372, -4.501, -3.186], [-4.248, -11.955, -3.186], [-2.124, -4.501, -3.186], [-8.496, -7.501, -1.062], [-4.248, -7.501, -1.062], [-4.248, -1.5, -1.062], [-8.496, -1.5, -1.062], [-10.62, -9.049, -1.062], [-6.372, -9.049, -1.062], [-6.372, -3.048, -1.062], [-2.124, -3.048, -1.062], [-8.496, -5.954, 1.062], [-10.62, -10.502, 1.062], [-4.248, -5.954, 1.062], [-6.372, -10.502, 1.062], [-8.496, -11.955, 1.062], [-6.372, -4.501, 1.062], [-4.248, -11.955, 1.062], [-2.124, -4.501, 1.062], [-8.496, -7.501, 3.186], [-4.248, -7.501, 3.186], [-4.248, -1.5, 3.186], [-8.496, -1.5, 3.186], [-10.62, -9.049, 3.186], [-6.372, -9.049, 3.186], [-6.372, -3.048, 3.186], [-2.124, -3.048, 3.186], [-8.496, -5.954, 5.309], [-10.62, -10.502, 5.309], [-4.248, -5.954, 5.309], [-6.372, -10.502, 5.309], [-8.496, -11.955, 5.309], [-6.372, -4.501, 5.309], [-4.248, -11.955, 5.309], [-2.124, -4.501, 5.309], [-2.124, -3.019, 7.372], [-10.644, -9.03, 7.419], [-8.489, -7.535, 7.424], [-6.357, -9.043, 7.422], [-8.485, -1.507, 7.438], [-4.255, -1.484, 7.446], [-4.262, -7.479, 7.464], [-6.368, -3.08, 7.469], [-2.081, -4.618, 9.366], [-8.476, -11.786, 9.463], [-4.307, -11.934, 9.523], [-10.677, -10.509, 9.551], [-8.504, -6.081, 9.596], [-4.243, -5.969, 9.625], [-6.349, -10.387, 9.622], [-6.421, -4.564, 9.629], [-4.217, -1.612, 11.326], [-2.042, -3.101, 11.336], [-6.406, -3.0, 11.661], [-10.692, -9.138, 11.709], [-8.549, -1.422, 11.703], [-8.522, -7.599, 11.753], [-4.09, -7.33, 11.881], [-6.209, -9.028, 11.878], [-2.558, -4.299, 13.584], [-5.326, -11.832, 13.577], [-3.838, -1.435, 13.84], [-3.617, -6.24, 13.952], [-9.322, -6.635, 14.095], [-11.206, -10.514, 14.277], [-6.418, -3.238, 14.334], [-8.184, -9.646, 14.348], [-5.602, -7.333, 14.481], [-6.081, -9.527, 14.513], [-7.35, -0.861, 14.755], [-1.611, -2.441, 14.74], [-4.387, -3.974, 14.812], [-9.265, -11.445, 14.851], [-3.713, -8.554, 14.912], [-6.737, -5.446, 14.882], [-9.93, -9.13, 15.649], [-2.039, -4.761, 15.649], [-7.511, -7.787, 15.704], [-2.563, -0.097, 15.716], [-8.014, -3.305, 15.777], [-4.334, -10.814, 15.828], [-5.424, -1.856, 15.86], [-4.718, -6.268, 16.159], [-3.138, -2.575, 16.68], [-0.504, -1.154, 16.768], [-2.512, -7.099, 16.727], [-8.454, -5.623, 16.813], [-10.624, -11.644, 16.832], [-7.898, -10.134, 16.869], [-5.302, -8.675, 16.883], [-5.81, -4.154, 16.929], [-4.188, -0.456, 17.695], [-9.577, -3.528, 17.744], [-11.567, -9.422, 17.697], [-8.916, -7.992, 17.8], [-5.807, -11.059, 17.856], [-3.476, -4.859, 17.754], [-6.448, -6.618, 17.887], [-6.894, -2.049, 17.872], [-4.626, -2.775, 18.753], [-7.474, -4.42, 18.839], [-6.873, -8.933, 18.942], [-9.992, -5.869, 18.862], [-9.526, -10.368, 18.798], [-4.124, -7.234, 18.654], [-12.117, -11.828, 18.796], [-2.158, -1.414, 18.801], [-10.564, -8.208, 19.782], [-4.662, -9.686, 19.779], [-8.465, -2.213, 19.784], [-7.404, -11.253, 19.838], [-2.581, -3.725, 19.847], [-5.764, -0.726, 19.798], [-5.236, -5.181, 19.767], [-7.904, -6.753, 19.884], [-3.165, -6.088, 20.793], [-5.654, -7.497, 20.754], [-0.987, -0.025, 20.736], [-8.51, -9.139, 20.867], [-3.673, -1.623, 20.882], [-11.037, -10.563, 20.823], [-6.298, -3.052, 20.75], [-8.933, -4.578, 20.875], [-4.237, -3.98, 21.841], [-6.769, -5.393, 21.823], [-6.266, -9.842, 21.717], [-9.55, -6.964, 21.809], [-8.984, -11.49, 21.878], [-3.599, -8.431, 21.844], [-7.392, -0.942, 21.778], [-1.464, -2.385, 21.79], [-10.002, -9.289, 22.854], [-4.172, -10.78, 22.77], [-7.888, -3.287, 22.836], [-2.548, -0.259, 22.77], [-2.04, -4.775, 22.808], [-5.264, -1.804, 22.841], [-4.678, -6.306, 22.833], [-7.361, -7.741, 22.8], [-2.497, -7.109, 23.89], [-5.238, -8.629, 23.781], [-0.428, -1.158, 23.817], [-7.815, -10.08, 23.759], [-3.068, -2.599, 23.756], [-10.589, -11.693, 23.832], [-5.774, -4.138, 23.857], [-8.461, -5.666, 23.826]]}, "structure_relaxed_in_r2scan": {"lattice_angstrom": [[-8.496, 0.0, 0.0], [-4.248, -12.002, 0.0], [4.441, 2.323, 40.526]], "species": ["Ni", "Ni", "Ni", "Ni", "Ni", "Ni", "Ni", "Ni", "Ta", "Ta", "Ta", "Ta", "Ta", "Ta", "Ta", "Ta", "Ni", "Ni", "Ni", "Ni", "Ni", "P", "Ni", "Ni", "Ni", "Ni", "Ni", "Ni", "Ni", "Ni", "Ni", "P", "P", "P", "In", "P", "Ni", "In", "In", "In", "In", "As", "In", "In", "As", "As", "In", "As", "P", "P", "P", "In", "In", "In", "In", "P", "As", "As", "As", "As", "In", "In", "In", "In", "In", "P", "In", "P", "In", "P", "In", "P", "As", "As", "As", "As", "In", "In", "In", "In", "In", "P", "In", "P", "In", "P", "In", "P", "As", "As", "As", "As", "In", "In", "In", "In", "In", "P", "In", "P", "In", "P", "In", "P", "In", "In", "As", "In", "As", "As", "As", "In", "P", "In", "In", "P", "In", "In", "P", "P", "As", "In", "In", "In", "As", "As", "As", "In", "P", "In", "In", "Ni", "In", "P", "P", "P", "P", "Ni", "Ni", "Ni", "Ni", "Ni", "Ni", "Ni", "Ni", "Ni", "Ni", "Ni", "Ni", "Ni", "Ni", "Ni", "Ta", "Ta", "Ta", "Ta", "Ta", "Ta", "Ta", "Ta", "Ni", "Ni", "Ni", "Ni", "Ni", "Ni", "Ni", "Ni", "Ni", "Ni", "Ni", "Ni", "Ni", "Ni", "Ni", "Ni", "Ta", "Ta", "Ta", "Ta", "Ta", "Ta", "Ta", "Ta", "Ni", "Ni", "Ni", "Ni", "Ni", "Ni", "Ni", "Ni", "Ni", "Ni", "Ni", "Ni", "Ni", "Ni", "Ni", "Ni", "Ta", "Ta", "Ta", "Ta", "Ta", "Ta", "Ta", "Ta", "Ni", "Ni", "Ni", "Ni", "Ni", "Ni", "Ni", "Ni"], "cartesian_positions_angstrom": [[-8.049, -7.287, -15.822], [-8.585, -2.841, -15.73], [-5.902, -1.286, -15.779], [-7.548, -11.826, -15.742], [-10.694, -8.763, -15.683], [-2.747, -4.344, -15.625], [-5.441, -5.829, -15.663], [-4.867, -10.33, -15.584], [-11.154, -11.102, -14.784], [-3.825, -2.186, -14.765], [-3.294, -6.651, -14.727], [-6.448, -3.65, -14.758], [-1.139, -0.709, -14.73], [-9.039, -5.261, -14.687], [-8.55, -9.65, -14.628], [-5.903, -8.217, -14.531], [-7.398, -1.509, -13.823], [-9.042, -12.033, -13.793], [-1.591, -3.009, -13.823], [-3.647, -8.975, -13.613], [-4.429, -4.523, -13.53], [-8.031, -7.391, -13.542], [-6.633, -10.893, -13.585], [-6.55, -5.855, -13.324], [-10.104, -7.687, -13.203], [-4.229, -11.295, -12.872], [-2.216, -5.171, -12.845], [-8.09, -3.83, -12.826], [-5.216, -2.228, -12.614], [-10.125, -10.065, -12.504], [-2.814, -1.13, -12.756], [-6.446, -0.19, -12.31], [-3.116, -3.244, -12.204], [-5.416, -9.55, -12.334], [-4.181, -6.774, -11.997], [-6.124, -4.145, -11.989], [-7.561, -9.03, -12.178], [-0.489, -1.55, -11.803], [-8.188, -11.331, -11.288], [-8.787, -5.829, -11.383], [-10.533, -9.253, -10.018], [-4.296, -1.285, -9.46], [-2.38, -3.062, -9.444], [-6.288, -3.055, -9.562], [-8.523, -7.5, -9.45], [-4.138, -7.605, -9.544], [-6.348, -9.008, -9.654], [-8.572, -1.777, -9.295], [-10.651, -10.387, -7.536], [-6.31, -4.514, -7.435], [-6.396, -10.463, -7.48], [-8.569, -11.835, -7.31], [-8.467, -5.907, -7.395], [-4.243, -11.869, -7.417], [-4.251, -6.032, -7.448], [-2.174, -4.566, -7.399], [-8.496, -7.501, -5.309], [-4.248, -7.501, -5.309], [-4.248, -1.5, -5.309], [-8.496, -1.5, -5.309], [-10.62, -9.049, -5.309], [-6.372, -9.049, -5.309], [-6.372, -3.048, -5.309], [-2.124, -3.048, -5.309], [-8.496, -5.954, -3.186], [-10.62, -10.502, -3.186], [-4.248, -5.954, -3.186], [-6.372, -10.502, -3.186], [-8.496, -11.955, -3.186], [-6.372, -4.501, -3.186], [-4.248, -11.955, -3.186], [-2.124, -4.501, -3.186], [-8.496, -7.501, -1.062], [-4.248, -7.501, -1.062], [-4.248, -1.5, -1.062], [-8.496, -1.5, -1.062], [-10.62, -9.049, -1.062], [-6.372, -9.049, -1.062], [-6.372, -3.048, -1.062], [-2.124, -3.048, -1.062], [-8.496, -5.954, 1.062], [-10.62, -10.502, 1.062], [-4.248, -5.954, 1.062], [-6.372, -10.502, 1.062], [-8.496, -11.955, 1.062], [-6.372, -4.501, 1.062], [-4.248, -11.955, 1.062], [-2.124, -4.501, 1.062], [-8.496, -7.501, 3.186], [-4.248, -7.501, 3.186], [-4.248, -1.5, 3.186], [-8.496, -1.5, 3.186], [-10.62, -9.049, 3.186], [-6.372, -9.049, 3.186], [-6.372, -3.048, 3.186], [-2.124, -3.048, 3.186], [-8.496, -5.954, 5.309], [-10.62, -10.502, 5.309], [-4.248, -5.954, 5.309], [-6.372, -10.502, 5.309], [-8.496, -11.955, 5.309], [-6.372, -4.501, 5.309], [-4.248, -11.955, 5.309], [-2.124, -4.501, 5.309], [-2.111, -3.016, 7.378], [-10.632, -9.022, 7.423], [-8.475, -7.531, 7.41], [-6.341, -9.042, 7.43], [-8.472, -1.506, 7.432], [-4.242, -1.486, 7.44], [-4.249, -7.466, 7.465], [-6.354, -3.08, 7.483], [-2.051, -4.595, 9.381], [-8.44, -11.803, 9.481], [-4.302, -11.931, 9.526], [-10.647, -10.533, 9.514], [-8.482, -6.074, 9.588], [-4.201, -5.969, 9.654], [-6.333, -10.371, 9.63], [-6.39, -4.565, 9.626], [-4.188, -1.638, 11.334], [-1.984, -3.079, 11.372], [-6.4, -2.992, 11.673], [-10.647, -9.165, 11.674], [-8.513, -1.366, 11.734], [-8.503, -7.602, 11.723], [-4.056, -7.372, 11.875], [-6.196, -9.042, 11.936], [-2.57, -4.295, 13.595], [-5.384, -11.873, 13.663], [-3.882, -1.439, 13.868], [-3.571, -6.231, 13.913], [-9.362, -6.679, 14.079], [-11.202, -10.474, 14.275], [-6.42, -3.272, 14.323], [-8.244, -9.592, 14.349], [-5.639, -7.343, 14.474], [-6.118, -9.552, 14.549], [-7.332, -0.825, 14.719], [-1.662, -2.475, 14.76], [-4.385, -3.976, 14.822], [-9.288, -11.428, 14.849], [-3.72, -8.509, 14.902], [-6.752, -5.462, 14.919], [-9.978, -9.167, 15.73], [-2.078, -4.805, 15.688], [-7.539, -7.802, 15.719], [-2.622, -0.183, 15.787], [-8.0, -3.294, 15.783], [-4.297, -10.794, 15.806], [-5.448, -1.873, 15.856], [-4.7, -6.256, 16.105], [-3.161, -2.594, 16.718], [-0.506, -1.144, 16.724], [-2.533, -7.118, 16.742], [-8.483, -5.618, 16.798], [-10.645, -11.654, 16.84], [-7.914, -10.158, 16.869], [-5.308, -8.663, 16.877], [-5.828, -4.164, 16.932], [-4.254, -0.495, 17.715], [-9.552, -3.495, 17.733], [-11.617, -9.456, 17.747], [-8.936, -7.989, 17.801], [-5.776, -11.001, 17.797], [-3.545, -4.893, 17.792], [-6.45, -6.582, 17.843], [-6.896, -2.02, 17.864], [-4.676, -2.796, 18.785], [-7.476, -4.397, 18.818], [-6.87, -8.898, 18.907], [-9.995, -5.839, 18.837], [-9.52, -10.345, 18.788], [-4.158, -7.244, 18.669], [-12.168, -11.84, 18.816], [-2.129, -1.352, 18.752], [-10.573, -8.186, 19.778], [-4.692, -9.689, 19.803], [-8.477, -2.201, 19.787], [-7.397, -11.228, 19.821], [-2.587, -3.696, 19.823], [-5.783, -0.71, 19.809], [-5.254, -5.188, 19.786], [-7.911, -6.733, 19.874], [-3.127, -6.049, 20.77], [-5.698, -7.527, 20.788], [-1.009, -0.048, 20.768], [-8.486, -9.101, 20.825], [-3.646, -1.575, 20.823], [-11.039, -10.542, 20.795], [-6.328, -3.064, 20.758], [-8.933, -4.56, 20.837], [-4.215, -3.931, 21.81], [-6.793, -5.404, 21.843], [-6.298, -9.879, 21.775], [-9.539, -6.954, 21.839], [-8.968, -11.445, 21.853], [-3.585, -8.398, 21.836], [-7.385, -0.922, 21.778], [-1.498, -2.404, 21.814], [-9.99, -9.279, 22.848], [-4.153, -10.767, 22.764], [-7.884, -3.285, 22.823], [-2.564, -0.265, 22.788], [-2.023, -4.784, 22.805], [-5.25, -1.788, 22.824], [-4.662, -6.278, 22.818], [-7.355, -7.752, 22.822], [-2.499, -7.127, 23.91], [-5.183, -8.591, 23.766], [-0.421, -1.147, 23.779], [-7.847, -10.122, 23.817], [-3.063, -2.608, 23.781], [-10.555, -11.673, 23.819], [-5.757, -4.127, 23.842], [-8.45, -5.679, 23.849]]}}], "notes_on_the_results": {"notes": ["in cell 1 the two interfaces together are rich in the semiconductor's anions, as the search could choose among a face's endings and add atoms; a real contact with fewer to draw on could have another barrier", "at electron barriers under 0.10 eV the Fermi level is inside r²SCAN's own conduction band, whose electrons may hold the barrier up", "the search could add or remove atoms at the chemical potentials given, as if from a reservoir, and the interface energy includes what that gained; had the two crystals been their only source, with pure elements left over or the alloy's proportions shifted, the same cells would give 1.20 J/m², or less if those elements reacted in turn"]}, "run_times": ["structure search with the learned potential PET-MAD, 7 runs (107 to 216 atoms): 635 to 1,588 s each on 16 vCPUs (AMD EPYC).", "r²SCAN relaxation in our DFT code, 2 runs (107 to 170 atoms): 101 to 371 s each on 16 vCPUs (AMD EPYC).", "r²SCAN single point in our DFT code (107 atoms): 462 s on 16 vCPUs (AMD EPYC).", "r²SCAN single point in our DFT code (170 atoms): 300 s on 16 vCPUs (Intel Xeon).", "r²SCAN relaxation in our DFT code (216 atoms): 915 s on 60 vCPUs (Intel Xeon).", "r²SCAN single point in our DFT code (216 atoms): 287 s on 60 vCPUs (AMD EPYC)."]}